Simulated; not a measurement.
{"series": "RhF5* → RhF4* + F* on MnP-type RhSi(011)", "what_changes": "the layer that covers the face", "about": "These values are gathered from the members' own records, and the series may have further members that aren't given here. A pair of members is compared in the methods that have both. The methods disagree on it if two put it in opposite orders, each by more than any stated margin, and it's otherwise too close to tell if one is within that margin. Signs are counted likewise. A percentage is null where the mean size is within the margin. Agreement between methods doesn't show that they're right.", "quantities": [{"quantity": "the top above the reactants, in eV", "methods_and_checks": ["Plane-wave PAW DFT. rev-vdW-DF2 made the structures and vibrations, from starts that learned potentials proposed, and r²SCAN+rVV10, optB88-vdW and RPBE are single points on those structures. optB88-vdW is close kin to rev-vdW-DF2, so their agreement shows little. RPBE has no dispersion, so it binds large fragments too weakly, to the slab and to each other. A star marks what is adsorbed. Energies are electronic, with no zero-point energy unless they say so. PET-MAD ran with D3 dispersion. A covered cell keeps its whole layer, and no barrier to getting through that is counted. Against 15 barriers of small molecules on Ru, Rh, Ir and NiAl, derived from measurements (three are those of functionals that match molecular beams, one of them RPBE), the mean absolute error was 0.41 eV (46% of the mean size) in rev-vdW-DF2, 0.50 (55%) in r²SCAN+rVV10, 0.35 (39%) in optB88-vdW and 0.16 (18%) in RPBE. On average rev-vdW-DF2 put the 7 from the gas 0.56 eV (77%) too low, the 5 splittings on the surface 0.29 eV (31%) too low and the 3 recombinations 0.28 eV (22%) too high. In rev-vdW-DF2, 29 differences between them of over 0.2 eV (0.87 on average) were 58% off, and 86% had the right sign. So rev-vdW-DF2 missed our pass mark (0.2 eV and 25%, with differences under 50% off and 85% right in sign). RPBE met it. Trends between faces are barely tested. No measured case had a halogen, a precursor or a large ligand, or was on Mo or a silicide. That check is of clean faces. Among spectators only two values were checked, water's binding among O on Ru and CO's barrier to burning among O on Rh (with 0.44 of a layer, against the measured 0.5), and the mean absolute error was 0.18 eV (20% of the mean size) in rev-vdW-DF2, 0.33 (37%) in r²SCAN+rVV10, 0.18 (21%) in optB88-vdW and 0.27 (30%) in RPBE. These are too few for a pass."], "members": [{"member": "none", "note": "The saddle's mode hardly changes the reacting Rh–F distance, so it's mainly another motion, such as a turn, a slide or an approach to the slab.", "rev-vdW-DF2": 0.07, "r²SCAN+rVV10": 0.14, "optB88-vdW": 0.06, "RPBE": 0.08}, {"member": "F*, 12 in the cell, or 7.6 a nm²", "note": "Its own record lists doubts. ", "rev-vdW-DF2": 0.11, "r²SCAN+rVV10": 0.19, "optB88-vdW": 0.1, "RPBE": 0.09}], "agreement": {"margin": 0.05, "all methods but RPBE": {"on_each_member's_sign": {"agree": 2, "disagree": 0}, "on_each_pair's_order": {"agree": 0, "disagree": 0, "too_close_to_tell": 1}}, "all methods": {"on_each_member's_sign": {"agree": 2, "disagree": 0}, "on_each_pair's_order": {"agree": 0, "disagree": 0, "too_close_to_tell": 1}}, "r²SCAN+rVV10 against rev-vdW-DF2": {"on_each_member's_sign": {"agree": 2, "disagree": 0}, "on_each_pair's_order": {"agree": 0, "disagree": 0, "too_close_to_tell": 1}, "mean_difference": 0.075, "mean_absolute_difference_as_percent_of_the_mean_size": 83.3, "mean_absolute_difference_in_changes_between_members_as_percent_of_their_mean_size": null}, "optB88-vdW against rev-vdW-DF2": {"on_each_member's_sign": {"agree": 2, "disagree": 0}, "on_each_pair's_order": {"agree": 0, "disagree": 0, "too_close_to_tell": 1}, "mean_difference": -0.01, "mean_absolute_difference_as_percent_of_the_mean_size": 11.1, "mean_absolute_difference_in_changes_between_members_as_percent_of_their_mean_size": null}, "RPBE against rev-vdW-DF2": {"on_each_member's_sign": {"agree": 2, "disagree": 0}, "on_each_pair's_order": {"agree": 0, "disagree": 0, "too_close_to_tell": 1}, "mean_difference": -0.005, "mean_absolute_difference_as_percent_of_the_mean_size": 16.7, "mean_absolute_difference_in_changes_between_members_as_percent_of_their_mean_size": null}}}]}